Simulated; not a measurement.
{"material": "amorphous Ba₀.₇B₀.₃O₁.₁₅ on 4H-SiC", "family": "amorphous insulators on GaN and silicon carbide", "design": {"channel": "4H-SiC", "host": "Ba", "guest": "B", "share": 0.3, "nitrogen": 0}, "what": "one cell of amorphous Ba₀.₇B₀.₃O₁.₁₅", "formula": "Ba33B14O54", "method": "Quenched from the melt with the learned potential PET-MAD, which also gave the vibrations, and relaxed with its cell in r²SCAN (our DFT code). The gap with vibrations is from one snapshot, so its difference from the gap at rest is noisy. A gap is at Γ. It passes over one filled level for every 20 anions, and up to as many empty ones that are spread over fewer than ten atoms. The optical permittivity is from r²SCAN in VASP.", "check_against_measurements": {"summary": "Barriers for holes were compared with 18 photoemission values from three groups, mostly of simple oxides on GaN. A change of insulator within one group's values was 0.63 eV off, against 1.03 eV for predicting no change, but among the metal oxides alone it was hardly better than predicting no change. Barriers for electrons failed the same check (1.6 eV off, no better than no change), and oxynitrides, the interface's own dipole and the other properties are unchecked.", "properties": {"barrier for holes": {"bar": "missed, with an error in a change of 0.63 eV, where 0.5 was allowed and predicting no change gives 1.03", "least_change_taken_as_resolved": "0.65 eV"}}, "failed": {"barrier for electrons": "an error in a change of 1.63 eV, against a bar of 0.50 and 1.60 for predicting no change"}}, "known_limit": "Against 12 measured cases on GaN and SiC, ten of this method's conduction edges were within about 0.8 eV, as often high as low. MgO's was about 3 eV too low, and that of an oxide of Al and Ti 1.5 eV too high. So a change in the barrier for electrons between insulators was no better than predicting none.", "caveats": ["By our own rule, a cell is partly crystallised if its cations' strongest Bragg peak is over half a perfect crystal's. Glassy ones have 0.15 to 0.4 of it, and some lie between.", "The hybrid's gaps of these glasses can miss those of real films by about 2 eV either way. Silica's is 9.9 eV against a measured 8.9 (Afanas'ev and Stesmans, 2000), and MgO's barriers on GaN are 2.3 eV for holes and 0.1 for electrons, against a measured 1.2 and 2.8 (Supardan and colleagues, 2019)."], "quench_ps": 13.8, "partly_crystallised": false, "density_g_cm3": 4.529, "optical_permittivity_zz": 3.039, "gap_ev": {"r2scan": 2.929, "hse06": 3.793, "dielectric_dependent_pbe0": 5.158, "dielectric_dependent_pbe0_with_vibrations": 4.584}, "cations": {"B": {"anions_around": 2.857, "median_bond_angstrom": 1.386}, "Ba": {"anions_around": 5.788, "median_bond_angstrom": 2.721}}, "largest_force_left_ev_angstrom": 0.066, "structure_from_learned_potential": {"lattice_angstrom": [[12.743, 0.0, 0.0], [0.0, 12.743, 0.0], [0.0, 0.0, 12.743]], "sites_fractional": [["O", 0.2347, 0.0882, 0.5933], ["O", 0.675, 0.704, 0.3915], ["O", 0.1148, 0.7868, 0.0195], ["O", 0.2658, 0.3714, 0.7288], ["Ba", 0.2801, 0.7224, 0.122], ["O", 0.3926, 0.188, 0.6108], ["O", 0.4897, 0.6714, 0.7149], ["O", 0.96, 0.0319, 0.0154], ["O", 0.4973, 0.2899, 0.8923], ["B", 0.5019, 0.6199, 0.046], ["B", 0.0098, 0.1471, 0.2778], ["O", 0.2586, 0.9365, 0.8247], ["O", 0.0154, 0.9134, 0.5747], ["B", 0.7819, 0.9913, 0.7188], ["Ba", 0.3014, 0.427, 0.9275], ["O", 0.0947, 0.8354, 0.3079], ["B", 0.2001, 0.8423, 0.332], ["O", 0.0818, 0.1722, 0.2144], ["Ba", 0.5321, 0.9213, 0.0189], ["Ba", 0.3137, 0.1579, 0.1508], ["Ba", 0.4495, 0.2463, 0.4062], ["Ba", 0.4354, 0.4405, 0.2012], ["Ba", 0.705, 0.3751, 0.991], ["Ba", 0.301, 0.583, 0.4419], ["O", 0.8468, 0.2616, 0.9191], ["B", 0.782, 0.7255, 0.3968], ["Ba", 0.0468, 0.9285, 0.8623], ["Ba", 0.5894, 0.1033, 0.6349], ["O", 0.3012, 0.3037, 0.2958], ["O", 0.7988, 0.0959, 0.7224], ["Ba", 0.6057, 0.524, 0.4776], ["O", 0.8107, 0.451, 0.1447], ["O", 0.0749, 0.1241, 0.8025], ["Ba", 0.7298, 0.31, 0.2839], ["B", 0.518, 0.1936, 0.8816], ["O", 0.5258, 0.719, 0.0835], ["B", 0.9077, 0.47, 0.1898], ["Ba", 0.0483, 0.631, 0.3146], ["Ba", 0.6396, 0.6575, 0.86], ["Ba", 0.2029, 0.8666, 0.6146], ["O", 0.24, 0.7938, 0.4204], ["Ba", 0.9323, 0.4469, 0.4953], ["O", 0.5107, 0.0802, 0.1378], ["O", 0.8353, 0.9265, 0.7959], ["Ba", 0.9326, 0.9082, 0.4056], ["Ba", 0.6423, 0.77, 0.592], ["B", 0.2818, 0.9489, 0.9311], ["Ba", 0.4534, 0.3947, 0.6843], ["O", 0.4303, 0.4275, 0.4968], ["O", 0.7181, 0.9423, 0.6497], ["O", 0.6642, 0.1857, 0.0966], ["O", 0.5828, 0.5476, 0.0312], ["O", 0.7396, 0.6203, 0.6801], ["O", 0.9398, 0.1157, 0.3401], ["O", 0.2239, 0.2969, 0.0447], ["O", 0.0126, 0.3051, 0.5919], ["O", 0.3129, 0.6571, 0.6488], ["O", 0.4009, 0.5895, 0.0225], ["O", 0.7425, 0.3701, 0.4899], ["O", 0.5373, 0.0984, 0.8621], ["Ba", 0.0346, 0.2116, 0.9763], ["B", 0.3407, 0.0979, 0.5748], ["O", 0.3487, 0.878, 0.9785], ["O", 0.243, 0.5712, 0.245], ["Ba", 0.2616, 0.1527, 0.7984], ["O", 0.45, 0.7217, 0.5362], ["Ba", 0.8406, 0.3115, 0.7322], ["Ba", 0.0954, 0.9462, 0.1287], ["Ba", 0.003, 0.6369, 0.9625], ["O", 0.7583, 0.4926, 0.8163], ["Ba", 0.0075, 0.1094, 0.6243], ["Ba", 0.7815, 0.0809, 0.9575], ["O", 0.8227, 0.7626, 0.4902], ["O", 0.2366, 0.0309, 0.9865], ["O", 0.1234, 0.5105, 0.4816], ["O", 0.8403, 0.7558, 0.8711], ["O", 0.5259, 0.2555, 0.2024], ["O", 0.6036, 0.475, 0.2937], ["O", 0.6458, 0.2113, 0.4669], ["B", 0.6783, 0.2929, 0.5302], ["Ba", 0.1259, 0.5365, 0.7021], ["O", 0.2696, 0.893, 0.2646], ["O", 0.1013, 0.7428, 0.7434], ["Ba", 0.2033, 0.3177, 0.5409], ["O", 0.4005, 0.023, 0.522], ["B", 0.4169, 0.6829, 0.6349], ["O", 0.9034, 0.5284, 0.6993], ["Ba", 0.4213, 0.8737, 0.3959], ["B", 0.8012, 0.5464, 0.7317], ["Ba", 0.1459, 0.3918, 0.2103], ["B", 0.568, 0.1723, 0.1445], ["O", 0.9801, 0.5358, 0.1434], ["O", 0.6439, 0.2992, 0.6337], ["O", 0.1679, 0.5581, 0.8967], ["O", 0.9324, 0.425, 0.2863], ["B", 0.7855, 0.8456, 0.8594], ["Ba", 0.9203, 0.7549, 0.6696], ["O", 0.8484, 0.7148, 0.3126], ["Ba", 0.2789, 0.7213, 0.8485], ["Ba", 0.6978, 0.6218, 0.1972], ["O", 0.6891, 0.8656, 0.8991]]}, "structure_after_r2scan": {"lattice_angstrom": [[12.205, 0.254, 0.223], [0.254, 12.483, 0.103], [0.223, 0.103, 13.359]], "sites_fractional": [["O", 0.2327, 0.0593, 0.5857], ["O", 0.6429, 0.7375, 0.3891], ["O", 0.1055, 0.7823, 0.0046], ["O", 0.2827, 0.3564, 0.7537], ["Ba", 0.2697, 0.7112, 0.1282], ["O", 0.3927, 0.1607, 0.5834], ["O", 0.4742, 0.6582, 0.7098], ["O", 0.9598, 0.0392, 0.0161], ["O", 0.5325, 0.3301, 0.897], ["B", 0.4978, 0.6343, 0.0511], ["B", 0.0058, 0.1566, 0.2468], ["O", 0.2692, 0.9379, 0.8375], ["O", 0.0073, 0.9029, 0.5539], ["B", 0.7758, 0.9802, 0.7473], ["Ba", 0.3111, 0.4272, 0.937], ["O", 0.0866, 0.8544, 0.2956], ["B", 0.1965, 0.8465, 0.3194], ["O", 0.0848, 0.1762, 0.1869], ["Ba", 0.5167, 0.9083, 0.0408], ["Ba", 0.3254, 0.1527, 0.1718], ["Ba", 0.4735, 0.2501, 0.4104], ["Ba", 0.452, 0.4337, 0.1785], ["Ba", 0.7287, 0.3984, 0.9917], ["Ba", 0.3036, 0.5708, 0.4327], ["O", 0.8557, 0.2612, 0.9176], ["B", 0.756, 0.7514, 0.3943], ["Ba", 0.0426, 0.9266, 0.8601], ["Ba", 0.5928, 0.0947, 0.6393], ["O", 0.2838, 0.265, 0.3403], ["O", 0.7939, 0.0852, 0.733], ["Ba", 0.6069, 0.5288, 0.4688], ["O", 0.8382, 0.482, 0.1314], ["O", 0.072, 0.1219, 0.7934], ["Ba", 0.7534, 0.3166, 0.282], ["B", 0.5251, 0.2344, 0.8699], ["O", 0.4965, 0.7135, 0.1229], ["B", 0.9223, 0.4984, 0.1952], ["Ba", 0.0283, 0.6535, 0.3349], ["Ba", 0.6198, 0.6504, 0.8504], ["Ba", 0.2026, 0.843, 0.5921], ["O", 0.2286, 0.7787, 0.3973], ["Ba", 0.9302, 0.4424, 0.5006], ["O", 0.5584, 0.0877, 0.1051], ["O", 0.8222, 0.9264, 0.8319], ["Ba", 0.915, 0.9302, 0.4009], ["Ba", 0.6187, 0.7783, 0.596], ["B", 0.2786, 0.961, 0.9379], ["Ba", 0.4596, 0.4165, 0.6859], ["O", 0.4357, 0.4243, 0.5041], ["O", 0.7168, 0.9192, 0.687], ["O", 0.6805, 0.2349, 0.1099], ["O", 0.5897, 0.5663, 0.0385], ["O", 0.7282, 0.619, 0.6728], ["O", 0.9279, 0.1361, 0.3072], ["O", 0.2863, 0.326, 0.0956], ["O", 0.0148, 0.2929, 0.587], ["O", 0.3002, 0.6183, 0.6472], ["O", 0.4089, 0.6191, 0.9924], ["O", 0.7377, 0.3639, 0.4783], ["O", 0.5159, 0.1417, 0.8362], ["Ba", 0.0493, 0.2065, 0.9643], ["B", 0.3438, 0.0648, 0.5624], ["O", 0.3247, 0.8838, 0.0013], ["O", 0.2889, 0.5496, 0.2416], ["Ba", 0.2741, 0.1425, 0.7738], ["O", 0.4302, 0.708, 0.5401], ["Ba", 0.8437, 0.2992, 0.7363], ["Ba", 0.1055, 0.9454, 0.1136], ["Ba", 0.9875, 0.631, 0.9761], ["O", 0.7529, 0.4881, 0.8042], ["Ba", 0.0089, 0.0961, 0.6249], ["Ba", 0.7701, 0.0898, 0.9746], ["O", 0.8004, 0.7723, 0.4853], ["O", 0.2366, 0.0573, 0.9766], ["O", 0.1206, 0.497, 0.4517], ["O", 0.8262, 0.7382, 0.8669], ["O", 0.5237, 0.2301, 0.2212], ["O", 0.611, 0.4764, 0.2931], ["O", 0.6738, 0.1858, 0.4797], ["B", 0.6893, 0.2799, 0.5294], ["Ba", 0.1278, 0.515, 0.7147], ["O", 0.2757, 0.8954, 0.2597], ["O", 0.0966, 0.752, 0.738], ["Ba", 0.2139, 0.2976, 0.5233], ["O", 0.4087, 0.9791, 0.5257], ["B", 0.4005, 0.6616, 0.6329], ["O", 0.9023, 0.5239, 0.6874], ["Ba", 0.4329, 0.8459, 0.3856], ["B", 0.795, 0.5431, 0.7212], ["Ba", 0.1564, 0.3951, 0.2435], ["B", 0.5881, 0.1833, 0.1447], ["O", 0.009, 0.5618, 0.1665], ["O", 0.6513, 0.2931, 0.6282], ["O", 0.154, 0.5458, 0.8951], ["O", 0.9202, 0.4548, 0.2916], ["B", 0.7713, 0.8333, 0.8764], ["Ba", 0.9077, 0.7573, 0.6657], ["O", 0.8257, 0.7467, 0.3109], ["Ba", 0.2644, 0.7238, 0.8535], ["Ba", 0.6909, 0.6349, 0.202], ["O", 0.6718, 0.8496, 0.9229]]}, "run_times": ["r²SCAN and HSE06 on the channel's crystal in our DFT code (8 atoms): 8 s on 16 vCPUs (Intel Xeon).", "melt, quench and vibrations of the glass with PET-MAD, 6 runs (101 atoms): 914 to 1,956 s each on 4 vCPUs (AMD EPYC, Intel Xeon).", "r²SCAN relaxation of the glass in our DFT code, 6 runs (101 atoms): 551 to 1,514 s each on 16 vCPUs (Intel Xeon).", "levels of the glass in our DFT code, once with HSE06 and twice with dielectric-dependent PBE0, 6 runs (101 atoms): 337 to 526 s each on 16 vCPUs (Intel Xeon).", "melt and quench of the insulator on the channel with PET-MAD, 10 runs (266 atoms): 547 to 7,737 s each on 16 vCPUs (AMD EPYC, Intel Xeon).", "r²SCAN relaxation of the stack in our DFT code, 10 runs (362 atoms): 236 to 728 s each on 16 vCPUs (Intel Xeon)."]}